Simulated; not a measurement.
{"formula": "C18H15NO6", "space_group": "P-1", "property": "electric field gradients and quadrupole couplings", "method": {"name": "r²SCAN+rVV10", "program": "dft", "known_error": "In our tests on 74 crystals, 83 quadrupole couplings of various elements lay typically 10% from the measured ones, and within 25% four times in five, though small ones can be far off."}, "notes": ["The gradients are for atoms at rest. Vzz is the tensor's principal value of largest size. A coupling is the size of eQVzz/h, for the isotope's tabulated quadrupole moment Q (Stone, IAEA, INDC(NDS)-0833, 2021). A site's number counts its element's sites in the structure's order.", "Our tests had no ²H, and no ¹⁴N in a molecule. Where water or a CH₃, NH₃ or NH₄ group turns, a measured coupling is an average, and can be far smaller.", "The remaining notes are on the crystal's structure and ground state.", "In a crystal of molecules, the gap in r²SCAN+rVV10 was typically 35 to 45% narrower than by G₀W₀ in our tests."], "caution": "Some of these results are doubtful; see the notes after them.", "structure": {"cell": {"a": 8.084, "b": 8.419, "c": 12.417, "alpha": 90.38, "beta": 77, "gamma": 62.9}, "sites": [["C", "2i", 0.022, 0.2775, 0.4601], ["C", "2i", 0.0655, 0.3427, 0.3607], ["C", "2i", 0.0914, 0.9287, 0.2377], ["C", "2i", 0.1065, 0.3112, 0.9056], ["C", "2i", 0.1161, 0.1459, 0.633], ["C", "2i", 0.1342, 0.7303, 0.9673], ["C", "2i", 0.1494, 0.2227, 0.528], ["C", "2i", 0.2364, 0.3521, 0.3278], ["C", "2i", 0.3009, 0.8654, 0.2003], ["C", "2i", 0.3196, 0.2342, 0.497], ["C", "2i", 0.3158, 0.2453, 0.8679], ["C", "2i", 0.3601, 0.2976, 0.3974], ["C", "2i", 0.3995, 0.9293, 0.0989], ["C", "2i", 0.416, 0.3085, 0.7684], ["C", "2i", 0.4261, 0.8908, 0.2715], ["C", "2i", 0.4419, 0.2692, 0.9417], ["C", "2i", 0.4602, 0.666, 0.1592], ["C", "2i", 0.4761, 0.0452, 0.8296], ["H", "2i", 0.0093, 0.0749, 0.2593], ["H", "2i", 0.0332, 0.6134, 0.6922], ["H", "2i", 0.0358, 0.8899, 0.1756], ["H", "2i", 0.1099, 0.7322, 0.5159], ["H", "2i", 0.1458, 0.8465, 0.9367], ["H", "2i", 0.1735, 0.6299, 0.8975], ["H", "2i", 0.2259, 0.6717, 0.0236], ["H", "2i", 0.2717, 0.4017, 0.2504], ["H", "2i", 0.322, 0.0243, 0.047], ["H", "2i", 0.3417, 0.4043, 0.7156], ["H", "2i", 0.3717, 0.9553, 0.357], ["H", "2i", 0.3824, 0.3339, 0.0275], ["H", "2i", 0.419, 0.1917, 0.5491], ["H", "2i", 0.4351, 0.55, 0.1544], ["H", "2i", 0.4453, 0.9325, 0.8264], ["O", "2i", 0.0152, 0.5561, 0.1212], ["O", "2i", 0.0564, 0.8474, 0.338], ["O", "2i", 0.0647, 0.2057, 0.976], ["O", "2i", 0.2354, 0.0825, 0.6862], ["O", "2i", 0.3713, 0.708, 0.5643], ["O", "2i", 0.3973, 0.6882, 0.734], ["N", "2i", 0.4569, 0.6986, 0.636]], "relaxed_in": "r²SCAN+rVV10", "starting_structure": "a measured one from the Crystallography Open Database"}, "values": {"sites": {"C1": {"Vzz_1e21_V_per_m2": 3.96, "asymmetry": 0.17}, "C2": {"Vzz_1e21_V_per_m2": 3.15, "asymmetry": 0.09}, "C3": {"Vzz_1e21_V_per_m2": 5.04, "asymmetry": 0.07}, "C4": {"Vzz_1e21_V_per_m2": -3.71, "asymmetry": 0.87}, "C5": {"Vzz_1e21_V_per_m2": -3.25, "asymmetry": 1.0}, "C6": {"Vzz_1e21_V_per_m2": 4.87, "asymmetry": 0.01}, "C7": {"Vzz_1e21_V_per_m2": 2.2, "asymmetry": 0.6}, "C8": {"Vzz_1e21_V_per_m2": 3.53, "asymmetry": 0.24}, "C9": {"Vzz_1e21_V_per_m2": 0.21, "asymmetry": 0.84}, "C10": {"Vzz_1e21_V_per_m2": 3.6, "asymmetry": 0.2}, "C11": {"Vzz_1e21_V_per_m2": -0.5, "asymmetry": 0.96}, "C12": {"Vzz_1e21_V_per_m2": -3.02, "asymmetry": 0.65}, "C13": {"Vzz_1e21_V_per_m2": -0.68, "asymmetry": 0.59}, "C14": {"Vzz_1e21_V_per_m2": -0.41, "asymmetry": 0.36}, "C15": {"Vzz_1e21_V_per_m2": -0.38, "asymmetry": 0.22}, "C16": {"Vzz_1e21_V_per_m2": 1.06, "asymmetry": 0.44}, "C17": {"Vzz_1e21_V_per_m2": -0.35, "asymmetry": 0.51}, "C18": {"Vzz_1e21_V_per_m2": 0.77, "asymmetry": 0.88}, "H1": {"Vzz_1e21_V_per_m2": 2.66, "asymmetry": 0.08, "isotope": "2H", "quadrupole_coupling_size_MHz": 0.184, "highest_NQR_line_MHz": 0.142}, "H2": {"Vzz_1e21_V_per_m2": 2.83, "asymmetry": 0.04, "isotope": "2H", "quadrupole_coupling_size_MHz": 0.196, "highest_NQR_line_MHz": 0.149}, "H3": {"Vzz_1e21_V_per_m2": 2.71, "asymmetry": 0.08, "isotope": "2H", "quadrupole_coupling_size_MHz": 0.187, "highest_NQR_line_MHz": 0.144}, "H4": {"Vzz_1e21_V_per_m2": 2.82, "asymmetry": 0.03, "isotope": "2H", "quadrupole_coupling_size_MHz": 0.195, "highest_NQR_line_MHz": 0.148}, "H5": {"Vzz_1e21_V_per_m2": 2.76, "asymmetry": 0.09, "isotope": "2H", "quadrupole_coupling_size_MHz": 0.191, "highest_NQR_line_MHz": 0.147}, "H6": {"Vzz_1e21_V_per_m2": 2.74, "asymmetry": 0.07, "isotope": "2H", "quadrupole_coupling_size_MHz": 0.19, "highest_NQR_line_MHz": 0.146}, "H7": {"Vzz_1e21_V_per_m2": 2.76, "asymmetry": 0.09, "isotope": "2H", "quadrupole_coupling_size_MHz": 0.19, "highest_NQR_line_MHz": 0.147}, "H8": {"Vzz_1e21_V_per_m2": 2.87, "asymmetry": 0.03, "isotope": "2H", "quadrupole_coupling_size_MHz": 0.199, "highest_NQR_line_MHz": 0.15}, "H9": {"Vzz_1e21_V_per_m2": 2.82, "asymmetry": 0.01, "isotope": "2H", "quadrupole_coupling_size_MHz": 0.195, "highest_NQR_line_MHz": 0.146}, "H10": {"Vzz_1e21_V_per_m2": 2.86, "asymmetry": 0.01, "isotope": "2H", "quadrupole_coupling_size_MHz": 0.198, "highest_NQR_line_MHz": 0.149}, "H11": {"Vzz_1e21_V_per_m2": 2.89, "asymmetry": 0.02, "isotope": "2H", "quadrupole_coupling_size_MHz": 0.2, "highest_NQR_line_MHz": 0.151}, "H12": {"Vzz_1e21_V_per_m2": 2.84, "asymmetry": 0.01, "isotope": "2H", "quadrupole_coupling_size_MHz": 0.196, "highest_NQR_line_MHz": 0.148}, "H13": {"Vzz_1e21_V_per_m2": 2.86, "asymmetry": 0.02, "isotope": "2H", "quadrupole_coupling_size_MHz": 0.197, "highest_NQR_line_MHz": 0.149}, "H14": {"Vzz_1e21_V_per_m2": 2.87, "asymmetry": 0.01, "isotope": "2H", "quadrupole_coupling_size_MHz": 0.198, "highest_NQR_line_MHz": 0.149}, "H15": {"Vzz_1e21_V_per_m2": 2.84, "asymmetry": 0.01, "isotope": "2H", "quadrupole_coupling_size_MHz": 0.196, "highest_NQR_line_MHz": 0.148}, "O1": {"Vzz_1e21_V_per_m2": -14.6, "asymmetry": 0.05, "isotope": "17O", "quadrupole_coupling_size_MHz": 9.04, "highest_NQR_line_MHz": 2.71}, "O2": {"Vzz_1e21_V_per_m2": 15.0, "asymmetry": 0.36, "isotope": "17O", "quadrupole_coupling_size_MHz": 9.3, "highest_NQR_line_MHz": 2.72}, "O3": {"Vzz_1e21_V_per_m2": 15.9, "asymmetry": 0.41, "isotope": "17O", "quadrupole_coupling_size_MHz": 9.84, "highest_NQR_line_MHz": 2.86}, "O4": {"Vzz_1e21_V_per_m2": -14.8, "asymmetry": 0.01, "isotope": "17O", "quadrupole_coupling_size_MHz": 9.18, "highest_NQR_line_MHz": 2.75}, "O5": {"Vzz_1e21_V_per_m2": -22.0, "asymmetry": 0.68, "isotope": "17O", "quadrupole_coupling_size_MHz": 13.6, "highest_NQR_line_MHz": 3.8}, "O6": {"Vzz_1e21_V_per_m2": -22.2, "asymmetry": 0.63, "isotope": "17O", "quadrupole_coupling_size_MHz": 13.7, "highest_NQR_line_MHz": 3.86}, "N": {"Vzz_1e21_V_per_m2": -2.42, "asymmetry": 0.08, "Vzz_axis": "at 61° to its shortest bond (to O)", "isotope": "14N", "quadrupole_coupling_size_MHz": 1.2, "highest_NQR_line_MHz": 0.922}}}, "ground_state": {"method": "r²SCAN+rVV10", "program": "dft", "energy_above_hull_meV_per_atom": 431, "magnetic_order": "none"}, "notes_on_the_results": {"notes": ["By Löwdin's projections, N's p orbital along the axis of Vzz holds 1.13 electrons, and the two across it 1.05 each on average. These counts move charge from anions to cations, so they compare only between sites with like neighbours, and to about 0.03 electron. In our tests an imbalance of under 0.2 electron followed the gradient poorly.", "Where the asymmetry is near 1, Vzz's sign and axis say little.", "The remaining notes are on the crystal's structure and ground state.", "Its volume ends 5% smaller than in the measured structure from which it began. The calculation leaves out thermal and zero-point expansion."]}, "run_times": {"this_property": ["r²SCAN+rVV10 single point with electric field gradients (80 atoms, 75 k-points): 1.9 min on 16 vCPUs (Intel Xeon).", "r²SCAN+rVV10 single point (80 atoms, 75 k-points): 2.6 min on 16 vCPUs (Intel Xeon).", "Together these used 73 vCPU-minutes."]}}